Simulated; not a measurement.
{"formula": "Ag4HgGe2S7", "space_group": "Cc", "property": "point defect", "of": {"defect": "Hg on Ag's site", "site": ["Ag", "4a", 0.0644, 0.2815, 0.3645]}, "method": {"name": "HSE06 supercell at one k-point, with the atoms held where r²SCAN left them after a search in PBEsol, and corrected for its size", "program": "VASP 6.6.1, with our DFT code for the band gap and the permittivities, and pydefect 0.10.1 for the correction", "known_error": "This sort of defect wasn't checked systematically, but donors' levels deeper than 0.1 eV were 0.3 eV from measured ones on average, and anion vacancies' 0.5 eV."}, "notes": ["Only the nearest neighbours are listed, so longer bonds may be left out.", "A shallow level's depth isn't the hybrid's own, since the model takes its mass and permittivity from the study in r²SCAN.", "The remaining notes are on the crystal's structure and ground state.", "r²SCAN puts Cu's and Ag's filled d levels too high, so such a compound's gap is typically 0.6 to 1.1 eV too narrow, and can close."], "caution": "Some of these results are doubtful; see the notes after them.", "values": {"host_band_gap_eV": 1.62, "stable_charges": [1, 0], "transition_levels": [{"charges": "+1/0", "above_valence_band_eV": 1.61, "below_conduction_band_eV": 0.01, "kind": "shallow donor"}]}, "structure": {"cell": {"a": 17.621, "b": 6.818, "c": 10.585, "beta": 92.79}, "sites": [["Ag", "4a", 0, 0.1067, 0], ["Ag", "4a", 0.0644, 0.2815, 0.3645], ["Ag", "4a", 0.2144, 0.3136, 0.0716], ["Ag", "4a", 0.2775, 0.1711, 0.4555], ["Hg", "4a", 0.4293, 0.1648, 0.186], ["Ge", "4a", 0.1385, 0.179, 0.7119], ["Ge", "4a", 0.3487, 0.3291, 0.7844], ["S", "4a", 0.0495, 0.3299, 0.8215], ["S", "4a", 0.1074, 0.1254, 0.1683], ["S", "4a", 0.1638, 0.3384, 0.5404], ["S", "4a", 0.2439, 0.1703, 0.8556], ["S", "4a", 0.3147, 0.3594, 0.2522], ["S", "4a", 0.3902, 0.1855, 0.6122], ["S", "4a", 0.4342, 0.2882, 0.9418]], "relaxed_in": "r²SCAN", "starting_structure": "a calculated one from the Materials Project"}, "ground_state": {"method": "r²SCAN", "program": "our DFT code", "energy_above_hull_meV_per_atom": 3, "magnetic_order": "none"}, "notes_on_the_results": {"notes": ["Charges from +1 to −1 were calculated, in a supercell of 84 atoms whose images lie 10.6 Å apart. There, at one mean-value k-point, away from Γ, VASP relaxed ten defect structures with PBEsol, and then, with r²SCAN, the best at each charge that the defect held. A relaxation stops, often at its first step in the second functional, once it is predicted to gain under 4 meV more in the first or 8 meV in the second, and that gain is counted. One that runs out of steps may have up to 50 meV left. The size correction (after Kumagai and Oba) uses a static permittivity of 11.6 to 14.5 by axis. Of three sites it is on the one that is lowest at a charge of +1, by 0.04 and 0.09 eV in PBEsol. Its other charges were started only there, and on another site its levels may differ. Of the four sites that Ag has, only three were calculated.", "VASP then ran HSE06 on two of the defect's structures and on the perfect cell, with the atoms held. Those are the states that were stable in r²SCAN or might become so, and the hybrid hasn't tested any other charge. The valence-band top is the perfect cell's highest level, moved by r²SCAN's step from its k-point to the true top, and the gap of 1.6 eV is HSE06's by our DFT code. These values leave out spin–orbit coupling, which hardly changes the ground state's gap.", "As the Fermi level rises through the gap, the defect's charge goes from +1 to 0. (+1/0) is shallow: no deeper state of its electron was found, and a hydrogen-like model with a calculated band mass of 0.18 free-electron masses binds it by roughly 0.014 eV. No negative state was found to be stable in the gap.", "Counting from the valence-band top, the study from r²SCAN's energies, in the same gap, has (+1/0) shallow, about 0.014 eV from the conduction-band bottom by a hydrogen-like model.", "At a charge of +1, it has 4 S at 2.49 to 2.76 Å, where Ag had 4 S at 2.48 to 2.70 Å.", "In HSE06 some of the charge is in a band at a charge of 0, so that state is left out.", "At a charge of −1 the extra electrons spread widely from each of the search's usual starting structures that settled in PBEsol, whose conduction band lies too low. So four distorted starting structures were relaxed again at a k-point where that band lies 0.43 eV higher. None gave a settled structure with those electrons localised in the gap. A DX centre isn't ruled out.", "These further numbers aren't settled. A state at a charge of 0 isn't counted, since some of the charge is in a band. If it is counted, then by HSE06's own states, at +1 and 0, (+1/0) lies 0.39 eV inside the conduction band. The energy of so spread an electron depends on the cell. At its one k-point, the perfect crystal's lowest empty level lies 0.60 eV above the conduction-band bottom, and the electron gains up to 0.07 eV by exchange with itself."]}, "run_times": {"this_property": ["Our DFT code, HSE06 single point with band energies (28 atoms, 30 k-points, bands at 3 k-points): 9.1 min on 32 vCPUs (AMD EPYC).", "Our DFT code, r²SCAN single point with band energies (28 atoms, 30 k-points, bands at 4 k-points): 18 s on 16 vCPUs (AMD EPYC).", "Our DFT code, r²SCAN DFPT Γ-point phonons, permittivity and Born charges with their ground state (28 atoms, 45 k-points, 144-point k-mesh for the density and further k-points of its own for the field's response): 14 min on 16 vCPUs (AMD EPYC).", "Our DFT code, r²SCAN DFPT Γ-point phonons with their ground state (28 atoms, 162 k-points): 23 min on 16 vCPUs (AMD EPYC).", "pydefect, finite-size charge corrections, 13 runs: 2 to 6 s each on 4 vCPUs (AMD EPYC), summing to 38 s.", "Its runs, timed or not, include those on the perfect crystal, and the semilocal search for the defect's structures."]}}